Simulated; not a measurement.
{"series": "A free film of HfO2 with faces that come from the fluorite cube's {100}, 6 layers of cations thick, at +1.5% biaxial strain, bare", "what_changes": "the phase and its face", "about": "These values are gathered from the members' own records, and the series may have further members that aren't given here. A pair of members is compared in the methods that have both. The methods disagree on it if two put it in opposite orders, each by more than any stated margin, and it's otherwise too close to tell if one is within that margin. Signs are counted likewise. A percentage is null where the mean size is within the margin. Agreement between methods doesn't show that they're right.", "quantities": [{"quantity": "the mean surface energy of its two faces, in J/m²", "methods_and_checks": ["Single points, in VASP unless another code is named, on r²SCAN+rVV10 structures that the learned potential PET-MAD searched, at 0 K with static nuclei. One-shot HSE06 is HSE06's energy and levels on r²SCAN+rVV10's orbitals, without self-consistency. r²SCAN+rVV10's bare surface energies, as means over Wulff shapes, against 17 measured on oxides, nearly all by calorimetry on powders: 28% off on average (our mark is 25%), and 7 are too large in size; the changes between them are 79% off (mark 50%), and 37 of 49 go the right way. This missed our marks. The measurements disagree too: monoclinic ZrO2 has 3.45 J/m² by its heat of solution (Radha et al., 2009), and 1.93 by that of adsorbing water (Drazin and Castro, 2015). r²SCAN+rVV10's shifts of the outer atoms, against 18 from diffraction on TiO2, Al2O3, MgO and ZnO: 64% off on average (our mark is 40%), and 12 are too large in size; 16 of 18 have the right sign. This missed our marks. A search with twice the effort, from another seed, found a lower form, by over 0.02 J/m², in 0 of 40 bare films that keep their phase. The largest gain was 0.00 J/m², or 0% of their mean surface energy. The records give the forms so found, but a film with no such start may have missed as much."], "members": [{"member": "antipolar orthorhombic (Pbca), (001)", "note": "A film that we count as having left this phase is 0.17 J/m² lower in r²SCAN+rVV10. Any faces with which it leaves its phase are passed over, so its faces needn't be those that it has at other thicknesses. It was cut through a plane of cations, which left at least one face grooved or stepped, with its outer plane only partly filled. Its layers here are equal groups of cations in order of their heights as cut, and one may span two planes. At this strain one or both faces take another form than the unstrained film's, with nearly the same energy. That, and not the strain itself, is the main cause of the change in its levels.", "r²SCAN+rVV10": 2.135, "r²SCAN": 1.864, "PBEsol": 1.719, "LDA": 1.945, "one-shot HSE06": 1.698}, {"member": "antipolar orthorhombic (Pbca), (010)", "note": "A film that we count as having left this phase is 0.16 J/m² lower in r²SCAN+rVV10. Any faces with which it leaves its phase are passed over, so its faces needn't be those that it has at other thicknesses.", "r²SCAN+rVV10": 2.065, "r²SCAN": 1.772, "PBEsol": 1.643, "LDA": 1.888, "one-shot HSE06": 1.555}, {"member": "antipolar orthorhombic (Pbca), (100)", "note": "A film that we count as having left this phase is 0.23 J/m² lower in r²SCAN+rVV10. Any faces with which it leaves its phase are passed over, so its faces needn't be those that it has at other thicknesses.", "r²SCAN+rVV10": 2.268, "r²SCAN": 2.015, "PBEsol": 1.853, "LDA": 2.061, "one-shot HSE06": 1.859, "HSE06": 1.853}, {"member": "monoclinic (P2₁/c), (001)", "r²SCAN+rVV10": 2.067, "r²SCAN": 1.806, "PBEsol": 1.73, "LDA": 2.001, "one-shot HSE06": 1.652, "HSE06": 1.647}, {"member": "monoclinic (P2₁/c), (010)", "r²SCAN+rVV10": 1.864, "r²SCAN": 1.641, "PBEsol": 1.55, "LDA": 1.818, "one-shot HSE06": 1.53, "HSE06": 1.53}, {"member": "monoclinic (P2₁/c), (100)", "r²SCAN+rVV10": 2.138, "r²SCAN": 1.907, "PBEsol": 1.759, "LDA": 1.97, "one-shot HSE06": 1.771, "HSE06": 1.767}, {"member": "non-polar orthorhombic (Pbcn), (100)", "note": "A film that we count as having left this phase is 0.26 J/m² lower in r²SCAN+rVV10. Any faces with which it leaves its phase are passed over, so its faces needn't be those that it has at other thicknesses.", "r²SCAN+rVV10": 2.202, "r²SCAN": 1.974, "PBEsol": 1.793, "LDA": 1.977, "one-shot HSE06": 1.807, "HSE06": 1.799}, {"member": "polar orthorhombic (Pca2₁), (001)", "note": "It has left its phase, as it was cut, and its middle fits the monoclinic (P2₁/c) crystal."}, {"member": "polar orthorhombic (Pca2₁), (010)", "note": "A film that we count as having left this phase is 0.31 J/m² lower in r²SCAN+rVV10. Any faces with which it leaves its phase are passed over, so its faces needn't be those that it has at other thicknesses.", "r²SCAN+rVV10": 2.24, "r²SCAN": 1.998, "PBEsol": 1.83, "LDA": 2.034, "one-shot HSE06": 1.855, "HSE06": 1.85}, {"member": "polar orthorhombic (Pca2₁), (100)", "note": "A film that we count as having left this phase is 0.18 J/m² lower in r²SCAN+rVV10. Any faces with which it leaves its phase are passed over, so its faces needn't be those that it has at other thicknesses.", "r²SCAN+rVV10": 1.965, "r²SCAN": 1.688, "PBEsol": 1.622, "LDA": 1.896, "one-shot HSE06": 1.523, "HSE06": 1.518}, {"member": "tetragonal (P4₂/nmc), (001)", "note": "A film that we count as having left this phase is 0.25 J/m² lower in r²SCAN+rVV10. Any faces with which it leaves its phase are passed over, so its faces needn't be those that it has at other thicknesses.", "r²SCAN+rVV10": 1.699, "r²SCAN": 1.396, "PBEsol": 1.348, "LDA": 1.631, "one-shot HSE06": 1.191, "HSE06": 1.185}, {"member": "tetragonal (P4₂/nmc), (110)", "note": "It keeps its phase only while its symmetry is held.", "r²SCAN+rVV10": 2.379, "r²SCAN": 2.105, "PBEsol": 2.018, "LDA": 2.331, "one-shot HSE06": 1.973, "HSE06": 1.97}], "agreement": {"margin": 0.02, "all methods": {"on_each_member's_sign": {"agree": 11, "disagree": 0}, "on_each_pair's_order": {"agree": 46, "disagree": 3, "too_close_to_tell": 6}}, "r²SCAN against r²SCAN+rVV10": {"on_each_member's_sign": {"agree": 11, "disagree": 0}, "on_each_pair's_order": {"agree": 52, "disagree": 0, "too_close_to_tell": 3}, "mean_difference": -0.26, "mean_absolute_difference_as_percent_of_the_mean_size": 12.4, "mean_absolute_difference_in_changes_between_members_as_percent_of_their_mean_size": 14.2}, "PBEsol against r²SCAN+rVV10": {"on_each_member's_sign": {"agree": 11, "disagree": 0}, "on_each_pair's_order": {"agree": 52, "disagree": 0, "too_close_to_tell": 3}, "mean_difference": -0.378, "mean_absolute_difference_as_percent_of_the_mean_size": 18.1, "mean_absolute_difference_in_changes_between_members_as_percent_of_their_mean_size": 20.0}, "LDA against r²SCAN+rVV10": {"on_each_member's_sign": {"agree": 11, "disagree": 0}, "on_each_pair's_order": {"agree": 48, "disagree": 3, "too_close_to_tell": 4}, "mean_difference": -0.134, "mean_absolute_difference_as_percent_of_the_mean_size": 6.4, "mean_absolute_difference_in_changes_between_members_as_percent_of_their_mean_size": 37.2}, "one-shot HSE06 against r²SCAN+rVV10": {"on_each_member's_sign": {"agree": 11, "disagree": 0}, "on_each_pair's_order": {"agree": 51, "disagree": 0, "too_close_to_tell": 4}, "mean_difference": -0.419, "mean_absolute_difference_as_percent_of_the_mean_size": 20.0, "mean_absolute_difference_in_changes_between_members_as_percent_of_their_mean_size": 27.6}, "HSE06 against r²SCAN+rVV10": {"on_each_member's_sign": {"agree": 9, "disagree": 0}, "on_each_pair's_order": {"agree": 34, "disagree": 0, "too_close_to_tell": 2}, "mean_difference": -0.411, "mean_absolute_difference_as_percent_of_the_mean_size": 19.7, "mean_absolute_difference_in_changes_between_members_as_percent_of_their_mean_size": 22.1}}}, {"quantity": "the film's energy over the compound's usual crystal, in meV per cation", "methods_and_checks": ["Single points, in VASP unless another code is named, on r²SCAN+rVV10 structures that the learned potential PET-MAD searched, at 0 K with static nuclei. One-shot HSE06 is HSE06's energy and levels on r²SCAN+rVV10's orbitals, without self-consistency. r²SCAN+rVV10's bare surface energies, as means over Wulff shapes, against 17 measured on oxides, nearly all by calorimetry on powders: 28% off on average (our mark is 25%), and 7 are too large in size; the changes between them are 79% off (mark 50%), and 37 of 49 go the right way. This missed our marks. The measurements disagree too: monoclinic ZrO2 has 3.45 J/m² by its heat of solution (Radha et al., 2009), and 1.93 by that of adsorbing water (Drazin and Castro, 2015). r²SCAN+rVV10's shifts of the outer atoms, against 18 from diffraction on TiO2, Al2O3, MgO and ZnO: 64% off on average (our mark is 40%), and 12 are too large in size; 16 of 18 have the right sign. This missed our marks. A search with twice the effort, from another seed, found a lower form, by over 0.02 J/m², in 0 of 40 bare films that keep their phase. The largest gain was 0.00 J/m², or 0% of their mean surface energy. The records give the forms so found, but a film with no such start may have missed as much."], "members": [{"member": "antipolar orthorhombic (Pbca), (001)", "note": "A film that we count as having left this phase is 0.17 J/m² lower in r²SCAN+rVV10. Any faces with which it leaves its phase are passed over, so its faces needn't be those that it has at other thicknesses. It was cut through a plane of cations, which left at least one face grooved or stepped, with its outer plane only partly filled. Its layers here are equal groups of cations in order of their heights as cut, and one may span two planes. At this strain one or both faces take another form than the unstrained film's, with nearly the same energy. That, and not the strain itself, is the main cause of the change in its levels.", "r²SCAN+rVV10": 642.8, "r²SCAN": 581.0, "PBEsol": 542.9, "LDA": 615.1, "one-shot HSE06": 552.6}, {"member": "antipolar orthorhombic (Pbca), (010)", "note": "A film that we count as having left this phase is 0.16 J/m² lower in r²SCAN+rVV10. Any faces with which it leaves its phase are passed over, so its faces needn't be those that it has at other thicknesses.", "r²SCAN+rVV10": 600.9, "r²SCAN": 535.0, "PBEsol": 503.4, "LDA": 576.5, "one-shot HSE06": 492.4}, {"member": "antipolar orthorhombic (Pbca), (100)", "note": "A film that we count as having left this phase is 0.23 J/m² lower in r²SCAN+rVV10. Any faces with which it leaves its phase are passed over, so its faces needn't be those that it has at other thicknesses.", "r²SCAN+rVV10": 684.0, "r²SCAN": 627.0, "PBEsol": 583.5, "LDA": 649.3, "one-shot HSE06": 601.5, "HSE06": 600.8}, {"member": "monoclinic (P2₁/c), (001)", "r²SCAN+rVV10": 605.5, "r²SCAN": 526.6, "PBEsol": 508.3, "LDA": 604.9, "one-shot HSE06": 488.0, "HSE06": 486.9}, {"member": "monoclinic (P2₁/c), (010)", "r²SCAN+rVV10": 538.3, "r²SCAN": 468.5, "PBEsol": 448.6, "LDA": 538.5, "one-shot HSE06": 437.2, "HSE06": 437.0}, {"member": "monoclinic (P2₁/c), (100)", "r²SCAN+rVV10": 643.3, "r²SCAN": 569.7, "PBEsol": 530.2, "LDA": 611.7, "one-shot HSE06": 534.7, "HSE06": 533.5}, {"member": "non-polar orthorhombic (Pbcn), (100)", "note": "A film that we count as having left this phase is 0.26 J/m² lower in r²SCAN+rVV10. Any faces with which it leaves its phase are passed over, so its faces needn't be those that it has at other thicknesses.", "r²SCAN+rVV10": 830.6, "r²SCAN": 726.0, "PBEsol": 712.6, "LDA": 834.0, "one-shot HSE06": 646.8, "HSE06": 644.6}, {"member": "polar orthorhombic (Pca2₁), (001)", "note": "It has left its phase, as it was cut, and its middle fits the monoclinic (P2₁/c) crystal.", "r²SCAN+rVV10": 600.7, "r²SCAN": 524.0, "PBEsol": 504.4, "LDA": 596.8, "one-shot HSE06": 486.3, "HSE06": 485.2}, {"member": "polar orthorhombic (Pca2₁), (010)", "note": "A film that we count as having left this phase is 0.31 J/m² lower in r²SCAN+rVV10. Any faces with which it leaves its phase are passed over, so its faces needn't be those that it has at other thicknesses.", "r²SCAN+rVV10": 696.0, "r²SCAN": 637.9, "PBEsol": 594.7, "LDA": 661.7, "one-shot HSE06": 611.6, "HSE06": 610.8}, {"member": "polar orthorhombic (Pca2₁), (100)", "note": "A film that we count as having left this phase is 0.18 J/m² lower in r²SCAN+rVV10. Any faces with which it leaves its phase are passed over, so its faces needn't be those that it has at other thicknesses.", "r²SCAN+rVV10": 598.3, "r²SCAN": 533.3, "PBEsol": 518.6, "LDA": 602.7, "one-shot HSE06": 503.2, "HSE06": 502.4}, {"member": "tetragonal (P4₂/nmc), (001)", "note": "A film that we count as having left this phase is 0.25 J/m² lower in r²SCAN+rVV10. Any faces with which it leaves its phase are passed over, so its faces needn't be those that it has at other thicknesses.", "r²SCAN+rVV10": 619.5, "r²SCAN": 549.0, "PBEsol": 529.4, "LDA": 614.3, "one-shot HSE06": 508.3, "HSE06": 506.3}, {"member": "tetragonal (P4₂/nmc), (110)", "note": "It keeps its phase only while its symmetry is held.", "r²SCAN+rVV10": 811.2, "r²SCAN": 746.0, "PBEsol": 717.4, "LDA": 809.9, "one-shot HSE06": 722.2, "HSE06": 720.7}], "agreement": {"margin": 3.0, "all methods": {"on_each_member's_sign": {"agree": 12, "disagree": 0}, "on_each_pair's_order": {"agree": 56, "disagree": 4, "too_close_to_tell": 6}}, "r²SCAN against r²SCAN+rVV10": {"on_each_member's_sign": {"agree": 12, "disagree": 0}, "on_each_pair's_order": {"agree": 58, "disagree": 3, "too_close_to_tell": 5}, "mean_difference": -70.6, "mean_absolute_difference_as_percent_of_the_mean_size": 10.8, "mean_absolute_difference_in_changes_between_members_as_percent_of_their_mean_size": 13.8}, "PBEsol against r²SCAN+rVV10": {"on_each_member's_sign": {"agree": 12, "disagree": 0}, "on_each_pair's_order": {"agree": 59, "disagree": 2, "too_close_to_tell": 5}, "mean_difference": -98.1, "mean_absolute_difference_as_percent_of_the_mean_size": 15.0, "mean_absolute_difference_in_changes_between_members_as_percent_of_their_mean_size": 11.9}, "LDA against r²SCAN+rVV10": {"on_each_member's_sign": {"agree": 12, "disagree": 0}, "on_each_pair's_order": {"agree": 59, "disagree": 0, "too_close_to_tell": 7}, "mean_difference": -13.0, "mean_absolute_difference_as_percent_of_the_mean_size": 2.2, "mean_absolute_difference_in_changes_between_members_as_percent_of_their_mean_size": 18.9}, "one-shot HSE06 against r²SCAN+rVV10": {"on_each_member's_sign": {"agree": 12, "disagree": 0}, "on_each_pair's_order": {"agree": 58, "disagree": 3, "too_close_to_tell": 5}, "mean_difference": -107.0, "mean_absolute_difference_as_percent_of_the_mean_size": 16.3, "mean_absolute_difference_in_changes_between_members_as_percent_of_their_mean_size": 27.4}, "HSE06 against r²SCAN+rVV10": {"on_each_member's_sign": {"agree": 10, "disagree": 0}, "on_each_pair's_order": {"agree": 41, "disagree": 2, "too_close_to_tell": 2}, "mean_difference": -110.0, "mean_absolute_difference_as_percent_of_the_mean_size": 16.6, "mean_absolute_difference_in_changes_between_members_as_percent_of_their_mean_size": 27.7}}}, {"quantity": "the film's gap, in eV", "methods_and_checks": ["Single points, in VASP unless another code is named, on r²SCAN+rVV10 structures that the learned potential PET-MAD searched, at 0 K with static nuclei. One-shot HSE06 is HSE06's energy and levels on r²SCAN+rVV10's orbitals, without self-consistency. The crystals' ionisation energies in HSE06, one-shot or self-consistent, against 9 from photoemission on oxides and GaN: 7% off on average (our mark is 10%), and 3 are too large in size; the changes between them are 71% off (mark 50%), and 24 of 27 go the right way. This missed our marks. A search with twice the effort, from another seed, found a lower form, by over 0.02 J/m², in 0 of 40 bare films that keep their phase. The largest gain was 0.00 J/m², or 0% of their mean surface energy. The records give the forms so found, but a film with no such start may have missed as much. One-shot gaps are wider than self-consistent ones by 10% in TiO2, 32% in CeO2, and within 5% of them in our other compounds that had both."], "members": [{"member": "antipolar orthorhombic (Pbca), (001)", "note": "A film that we count as having left this phase is 0.17 J/m² lower in r²SCAN+rVV10. Any faces with which it leaves its phase are passed over, so its faces needn't be those that it has at other thicknesses. It was cut through a plane of cations, which left at least one face grooved or stepped, with its outer plane only partly filled. Its layers here are equal groups of cations in order of their heights as cut, and one may span two planes. At this strain one or both faces take another form than the unstrained film's, with nearly the same energy. That, and not the strain itself, is the main cause of the change in its levels.", "r²SCAN+rVV10": 3.98, "one-shot HSE06": 5.17}, {"member": "antipolar orthorhombic (Pbca), (010)", "note": "A film that we count as having left this phase is 0.16 J/m² lower in r²SCAN+rVV10. Any faces with which it leaves its phase are passed over, so its faces needn't be those that it has at other thicknesses.", "r²SCAN+rVV10": 4.55, "one-shot HSE06": 5.79}, {"member": "antipolar orthorhombic (Pbca), (100)", "note": "A film that we count as having left this phase is 0.23 J/m² lower in r²SCAN+rVV10. Any faces with which it leaves its phase are passed over, so its faces needn't be those that it has at other thicknesses.", "r²SCAN+rVV10": 4.21, "one-shot HSE06": 5.39, "HSE06": 5.28}, {"member": "monoclinic (P2₁/c), (001)", "r²SCAN+rVV10": 4.16, "one-shot HSE06": 5.36, "HSE06": 5.22}, {"member": "monoclinic (P2₁/c), (010)", "r²SCAN+rVV10": 4.3, "one-shot HSE06": 5.56, "HSE06": 5.45}, {"member": "monoclinic (P2₁/c), (100)", "r²SCAN+rVV10": 4.1, "one-shot HSE06": 5.29, "HSE06": 5.16}, {"member": "non-polar orthorhombic (Pbcn), (100)", "note": "A film that we count as having left this phase is 0.26 J/m² lower in r²SCAN+rVV10. Any faces with which it leaves its phase are passed over, so its faces needn't be those that it has at other thicknesses.", "r²SCAN+rVV10": 4.7, "one-shot HSE06": 5.79, "HSE06": 5.71}, {"member": "polar orthorhombic (Pca2₁), (001)", "note": "It has left its phase, as it was cut, and its middle fits the monoclinic (P2₁/c) crystal.", "r²SCAN+rVV10": 4.19, "one-shot HSE06": 5.4, "HSE06": 5.26}, {"member": "polar orthorhombic (Pca2₁), (010)", "note": "A film that we count as having left this phase is 0.31 J/m² lower in r²SCAN+rVV10. Any faces with which it leaves its phase are passed over, so its faces needn't be those that it has at other thicknesses.", "r²SCAN+rVV10": 4.22, "one-shot HSE06": 5.4, "HSE06": 5.29}, {"member": "polar orthorhombic (Pca2₁), (100)", "note": "A film that we count as having left this phase is 0.18 J/m² lower in r²SCAN+rVV10. Any faces with which it leaves its phase are passed over, so its faces needn't be those that it has at other thicknesses.", "r²SCAN+rVV10": 4.22, "one-shot HSE06": 5.47, "HSE06": 5.35}, {"member": "tetragonal (P4₂/nmc), (001)", "note": "A film that we count as having left this phase is 0.25 J/m² lower in r²SCAN+rVV10. Any faces with which it leaves its phase are passed over, so its faces needn't be those that it has at other thicknesses.", "r²SCAN+rVV10": 4.52, "one-shot HSE06": 5.79, "HSE06": 5.67}, {"member": "tetragonal (P4₂/nmc), (110)", "note": "It keeps its phase only while its symmetry is held.", "r²SCAN+rVV10": 3.76, "one-shot HSE06": 5.03, "HSE06": 4.9}], "agreement": {"margin": 0.05, "all methods": {"on_each_member's_sign": {"agree": 12, "disagree": 0}, "on_each_pair's_order": {"agree": 54, "disagree": 0, "too_close_to_tell": 12}}, "one-shot HSE06 against r²SCAN+rVV10": {"on_each_member's_sign": {"agree": 12, "disagree": 0}, "on_each_pair's_order": {"agree": 54, "disagree": 0, "too_close_to_tell": 12}, "mean_difference": 1.21, "mean_absolute_difference_as_percent_of_the_mean_size": 28.5, "mean_absolute_difference_in_changes_between_members_as_percent_of_their_mean_size": 19.8}, "HSE06 against r²SCAN+rVV10": {"on_each_member's_sign": {"agree": 10, "disagree": 0}, "on_each_pair's_order": {"agree": 36, "disagree": 0, "too_close_to_tell": 9}, "mean_difference": 1.09, "mean_absolute_difference_as_percent_of_the_mean_size": 25.7, "mean_absolute_difference_in_changes_between_members_as_percent_of_their_mean_size": 20.2}}}, {"quantity": "the crystal's ionisation energy through the film's faces, as their mean, in eV", "methods_and_checks": ["Single points, in VASP unless another code is named, on r²SCAN+rVV10 structures that the learned potential PET-MAD searched, at 0 K with static nuclei. One-shot HSE06 is HSE06's energy and levels on r²SCAN+rVV10's orbitals, without self-consistency. The crystals' ionisation energies in HSE06, one-shot or self-consistent, against 9 from photoemission on oxides and GaN: 7% off on average (our mark is 10%), and 3 are too large in size; the changes between them are 71% off (mark 50%), and 24 of 27 go the right way. This missed our marks. A search with twice the effort, from another seed, found a lower form, by over 0.02 J/m², in 0 of 40 bare films that keep their phase. The largest gain was 0.00 J/m², or 0% of their mean surface energy. The records give the forms so found, but a film with no such start may have missed as much. One-shot gaps are wider than self-consistent ones by 10% in TiO2, 32% in CeO2, and within 5% of them in our other compounds that had both."], "members": [{"member": "antipolar orthorhombic (Pbca), (001)", "note": "A film that we count as having left this phase is 0.17 J/m² lower in r²SCAN+rVV10. Any faces with which it leaves its phase are passed over, so its faces needn't be those that it has at other thicknesses. It was cut through a plane of cations, which left at least one face grooved or stepped, with its outer plane only partly filled. Its layers here are equal groups of cations in order of their heights as cut, and one may span two planes. At this strain one or both faces take another form than the unstrained film's, with nearly the same energy. That, and not the strain itself, is the main cause of the change in its levels.", "r²SCAN+rVV10": 7.28, "one-shot HSE06": 8.03}, {"member": "antipolar orthorhombic (Pbca), (010)", "note": "A film that we count as having left this phase is 0.16 J/m² lower in r²SCAN+rVV10. Any faces with which it leaves its phase are passed over, so its faces needn't be those that it has at other thicknesses.", "r²SCAN+rVV10": 8.56, "one-shot HSE06": 9.32}, {"member": "antipolar orthorhombic (Pbca), (100)", "note": "A film that we count as having left this phase is 0.23 J/m² lower in r²SCAN+rVV10. Any faces with which it leaves its phase are passed over, so its faces needn't be those that it has at other thicknesses.", "r²SCAN+rVV10": 8.07, "one-shot HSE06": 8.83, "HSE06": 8.83}, {"member": "monoclinic (P2₁/c), (001)", "r²SCAN+rVV10": 7.67, "one-shot HSE06": 8.41, "HSE06": 8.38}, {"member": "monoclinic (P2₁/c), (010)", "r²SCAN+rVV10": 8.2, "one-shot HSE06": 8.94, "HSE06": 8.95}, {"member": "monoclinic (P2₁/c), (100)", "r²SCAN+rVV10": 8.0, "one-shot HSE06": 8.73, "HSE06": 8.74}, {"member": "non-polar orthorhombic (Pbcn), (100)", "note": "A film that we count as having left this phase is 0.26 J/m² lower in r²SCAN+rVV10. Any faces with which it leaves its phase are passed over, so its faces needn't be those that it has at other thicknesses.", "r²SCAN+rVV10": 8.13, "one-shot HSE06": 8.87, "HSE06": 8.87}, {"member": "polar orthorhombic (Pca2₁), (001)", "note": "It has left its phase, as it was cut, and its middle fits the monoclinic (P2₁/c) crystal."}, {"member": "polar orthorhombic (Pca2₁), (010)", "note": "A film that we count as having left this phase is 0.31 J/m² lower in r²SCAN+rVV10. Any faces with which it leaves its phase are passed over, so its faces needn't be those that it has at other thicknesses.", "r²SCAN+rVV10": 7.95, "one-shot HSE06": 8.71, "HSE06": 8.71}, {"member": "polar orthorhombic (Pca2₁), (100)", "note": "A film that we count as having left this phase is 0.18 J/m² lower in r²SCAN+rVV10. Any faces with which it leaves its phase are passed over, so its faces needn't be those that it has at other thicknesses.", "r²SCAN+rVV10": 7.94, "one-shot HSE06": 8.7, "HSE06": 8.69}, {"member": "tetragonal (P4₂/nmc), (001)", "note": "A film that we count as having left this phase is 0.25 J/m² lower in r²SCAN+rVV10. Any faces with which it leaves its phase are passed over, so its faces needn't be those that it has at other thicknesses.", "r²SCAN+rVV10": 8.01, "one-shot HSE06": 8.75, "HSE06": 8.75}, {"member": "tetragonal (P4₂/nmc), (110)", "note": "It keeps its phase only while its symmetry is held.", "r²SCAN+rVV10": 8.15, "one-shot HSE06": 8.85, "HSE06": 8.85}], "agreement": {"margin": 0.05, "all methods": {"on_each_member's_sign": {"agree": 11, "disagree": 0}, "on_each_pair's_order": {"agree": 45, "disagree": 0, "too_close_to_tell": 10}}, "one-shot HSE06 against r²SCAN+rVV10": {"on_each_member's_sign": {"agree": 11, "disagree": 0}, "on_each_pair's_order": {"agree": 45, "disagree": 0, "too_close_to_tell": 10}, "mean_difference": 0.744, "mean_absolute_difference_as_percent_of_the_mean_size": 9.3, "mean_absolute_difference_in_changes_between_members_as_percent_of_their_mean_size": 5.5}, "HSE06 against r²SCAN+rVV10": {"on_each_member's_sign": {"agree": 9, "disagree": 0}, "on_each_pair's_order": {"agree": 27, "disagree": 0, "too_close_to_tell": 9}, "mean_difference": 0.739, "mean_absolute_difference_as_percent_of_the_mean_size": 9.2, "mean_absolute_difference_in_changes_between_members_as_percent_of_their_mean_size": 13.2}}}, {"quantity": "the mean surface stress, in N/m", "methods_and_checks": ["Single points, in VASP unless another code is named, on r²SCAN+rVV10 structures that the learned potential PET-MAD searched, at 0 K with static nuclei. One-shot HSE06 is HSE06's energy and levels on r²SCAN+rVV10's orbitals, without self-consistency. It hasn't been checked against measurements. A search with twice the effort, from another seed, found a lower form, by over 0.02 J/m², in 0 of 40 bare films that keep their phase. The largest gain was 0.00 J/m², or 0% of their mean surface energy. The records give the forms so found, but a film with no such start may have missed as much."], "members": [{"member": "antipolar orthorhombic (Pbca), (001)", "note": "A film that we count as having left this phase is 0.17 J/m² lower in r²SCAN+rVV10. Any faces with which it leaves its phase are passed over, so its faces needn't be those that it has at other thicknesses. It was cut through a plane of cations, which left at least one face grooved or stepped, with its outer plane only partly filled. Its layers here are equal groups of cations in order of their heights as cut, and one may span two planes. At this strain one or both faces take another form than the unstrained film's, with nearly the same energy. That, and not the strain itself, is the main cause of the change in its levels.", "r²SCAN+rVV10": -0.79}, {"member": "antipolar orthorhombic (Pbca), (010)", "note": "A film that we count as having left this phase is 0.16 J/m² lower in r²SCAN+rVV10. Any faces with which it leaves its phase are passed over, so its faces needn't be those that it has at other thicknesses.", "r²SCAN+rVV10": -4.32}, {"member": "antipolar orthorhombic (Pbca), (100)", "note": "A film that we count as having left this phase is 0.23 J/m² lower in r²SCAN+rVV10. Any faces with which it leaves its phase are passed over, so its faces needn't be those that it has at other thicknesses.", "r²SCAN+rVV10": -1.36}, {"member": "monoclinic (P2₁/c), (001)", "r²SCAN+rVV10": 2.57}, {"member": "monoclinic (P2₁/c), (010)", "r²SCAN+rVV10": 5.0}, {"member": "monoclinic (P2₁/c), (100)", "r²SCAN+rVV10": -0.12}, {"member": "non-polar orthorhombic (Pbcn), (100)", "note": "A film that we count as having left this phase is 0.26 J/m² lower in r²SCAN+rVV10. Any faces with which it leaves its phase are passed over, so its faces needn't be those that it has at other thicknesses.", "r²SCAN+rVV10": -2.89}, {"member": "polar orthorhombic (Pca2₁), (001)", "note": "It has left its phase, as it was cut, and its middle fits the monoclinic (P2₁/c) crystal."}, {"member": "polar orthorhombic (Pca2₁), (010)", "note": "A film that we count as having left this phase is 0.31 J/m² lower in r²SCAN+rVV10. Any faces with which it leaves its phase are passed over, so its faces needn't be those that it has at other thicknesses.", "r²SCAN+rVV10": -0.85}, {"member": "polar orthorhombic (Pca2₁), (100)", "note": "A film that we count as having left this phase is 0.18 J/m² lower in r²SCAN+rVV10. Any faces with which it leaves its phase are passed over, so its faces needn't be those that it has at other thicknesses.", "r²SCAN+rVV10": 1.29}, {"member": "tetragonal (P4₂/nmc), (001)", "note": "A film that we count as having left this phase is 0.25 J/m² lower in r²SCAN+rVV10. Any faces with which it leaves its phase are passed over, so its faces needn't be those that it has at other thicknesses.", "r²SCAN+rVV10": -2.78}, {"member": "tetragonal (P4₂/nmc), (110)", "note": "It keeps its phase only while its symmetry is held.", "r²SCAN+rVV10": 5.32}]}, {"quantity": "the polar shift in the film's middle, as a percentage of the crystal's", "methods_and_checks": ["Single points, in VASP unless another code is named, on r²SCAN+rVV10 structures that the learned potential PET-MAD searched, at 0 K with static nuclei. One-shot HSE06 is HSE06's energy and levels on r²SCAN+rVV10's orbitals, without self-consistency. It hasn't been checked against measurements. A search with twice the effort, from another seed, found a lower form, by over 0.02 J/m², in 0 of 40 bare films that keep their phase. The largest gain was 0.00 J/m², or 0% of their mean surface energy. The records give the forms so found, but a film with no such start may have missed as much."], "members": [{"member": "polar orthorhombic (Pca2₁), (001)", "note": "It has left its phase, as it was cut, and its middle fits the monoclinic (P2₁/c) crystal."}, {"member": "polar orthorhombic (Pca2₁), (010)", "note": "A film that we count as having left this phase is 0.31 J/m² lower in r²SCAN+rVV10. Any faces with which it leaves its phase are passed over, so its faces needn't be those that it has at other thicknesses.", "r²SCAN+rVV10": 106.0}, {"member": "polar orthorhombic (Pca2₁), (100)", "note": "A film that we count as having left this phase is 0.18 J/m² lower in r²SCAN+rVV10. Any faces with which it leaves its phase are passed over, so its faces needn't be those that it has at other thicknesses.", "r²SCAN+rVV10": 85.0}]}]}